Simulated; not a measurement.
{"formula": "KAuBr2", "space_group": "R-3m", "property": "band gap", "method": {"name": "HSE06, without phonons or spin–orbit coupling, but for the values that name the coupling", "program": "dft"}, "notes": ["The change that spin–orbit coupling makes to the gap is from HSE06 made self-consistent with it.", "Coordinates of k are in the reciprocal axes of the conventional cell."], "structure": {"cell": {"a": 5.004, "c": 23.204}, "sites": [["K", "3a", 0, 0, 0], ["Au", "3b", 0, 0, 0.5], ["Br", "6c", 0, 0, 0.3968]], "relaxed_in": "r²SCAN+rVV10", "starting_structure": "a calculated one from the Alexandria database"}, "values": {"band_gap_eV": 4.42, "gap_type": "indirect", "valence_top_at": "zone-boundary point k = (0, 0, 1.5)", "conduction_bottom_at": "Γ", "least_direct_gap_eV": 4.81, "least_direct_gap_at": "Γ", "band_gap_with_spin_orbit_eV": 4.13, "least_direct_gap_with_spin_orbit_eV": 4.49}, "ground_state": {"method": "r²SCAN+rVV10", "program": "dft", "energy_above_hull_meV_per_atom": 153, "band_gap_eV": 3.49, "band_gap_with_spin_orbit_eV": 3.17, "magnetic_order": "none"}, "notes_on_the_results": {"on_the_method": {"known_error": "In our tests on ten ionic halides to which it gave 4 to 6 eV, HSE06 was 1.1 to 2.6 eV narrower than the measured band gap."}}, "run_times": {"this_property": ["HSE06 single point (4 atoms, 32 k-points): 6 s on 16 vCPUs (Intel Xeon).", "HSE06 single point with band energies (4 atoms, 25 k-points, bands at 1 k-point): 10 s on 16 vCPUs (Intel Xeon).", "HSE06+SOC single point with band energies (4 atoms, 25 k-points, bands at 1 k-point): 31 s on 16 vCPUs (Intel Xeon).", "Together these used 13 vCPU-minutes."]}}